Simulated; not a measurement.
{"formula": "I2BrCl", "space_group": "Cmc2_1", "property": "orbital make-up of the electronic states", "method": {"name": "r²SCAN+rVV10, with Löwdin's projections of the states", "program": "our DFT code", "known_error": "In our tests on 61 crystals, our DFT code and VASP agreed within 0.05 eV on a centre and 1 point on a share nine times in ten, but another choice of orbitals often changes a share by 10 to 60% of itself, and typically moves a centre by 0.1 eV, or by 0.3 for an early metal's d and 0.7 for a metal's p."}, "notes": ["Our DFT code projects the states on free atoms' orbitals, made orthogonal by Löwdin's method, and our own script averages over energy, so counts and shares are approximate.", "A shell's centre is the mean energy of the middle 80% of its filled states, over all its element's atoms, and its marks are the means around their 10% and 90% points. Its count includes its share of the bonds, so a formally empty shell has one too.", "Energies are from the valence-band top, and states are counted down to −17 eV. A shell may have gaps between its marks, so its centre is a mean and needn't be a level. Weight in a distant band can pull a mark far out, and the centre too.", "The shares of the highest filled and the lowest empty state are means over any states that are degenerate with them. Those within 0.3 eV can differ, since a flatter band nearby can outweigh that state.", "The rest of the states lies in shells that aren't named, such as most elements' outer s, or in no orbital, as between the atoms.", "These states are calculated without spin–orbit coupling, which would split Br 4p and I 5p.", "The remaining notes are on the crystal's structure and ground state.", "The gap of a halide in r²SCAN+rVV10 is typically 25 to 35% too narrow, by our tests.", "With spin–orbit coupling a gap in r²SCAN+rVV10 is usually too narrow, so it needn't be nearer the real one than the gap without."], "caution": "The crystal's structure or ground state is in some doubt; see the notes after the results.", "values": {"filled_shells": {"I 5p": {"electrons_per_atom": 4.7, "centre_eV": -2.13, "lower_mark_eV": -5.3, "upper_mark_eV": -0.3}, "Br 4p": {"electrons_per_atom": 5.2, "centre_eV": -1.98, "lower_mark_eV": -4.6, "upper_mark_eV": -0.5}, "Cl 3p": {"electrons_per_atom": 5.3, "centre_eV": -2.26, "lower_mark_eV": -4.9, "upper_mark_eV": -0.8}}, "shares_within_0.3_eV_of_the_valence_band_top_percent": {"I 5p": 72, "Br 4p": 15, "Cl 3p": 12, "the rest": 1}, "shares_within_0.3_eV_of_the_conduction_band_bottom_percent": {"I 5p": 69, "Br 4p": 21, "Cl 3p": 5, "the rest": 5}, "shares_of_the_highest_filled_state_percent": {"I 5p": 61, "Cl 3p": 22, "Br 4p": 16, "the rest": 1}, "shares_of_the_lowest_empty_state_percent": {"I 5p": 70, "Br 4p": 21, "Cl 3p": 3, "the rest": 6}}, "structure": {"cell": {"a": 7.145, "b": 8.665, "c": 9.933}, "sites": [["I", "4a", 0, 0.1913, 0], ["I", "4a", 0, 0.1631, 0.2897], ["Br", "4a", 0, 0.1612, 0.7255], ["Cl", "4a", 0, 0.4334, 0.3467]], "relaxed_in": "r²SCAN+rVV10", "starting_structure": "a calculated one, made by putting other elements into a structure from the Materials Project or the Crystallography Open Database and relaxing it with the learned potential PET-OMat"}, "ground_state": {"method": "r²SCAN+rVV10", "program": "our DFT code", "energy_above_hull_meV_per_atom": 38, "magnetic_order": "none"}, "notes_on_the_results": {"notes": ["The remaining notes are on the crystal's structure and ground state.", "The crystal's relaxation moved far from the starting structure."]}, "run_times": {"this_property": ["Our DFT code, r²SCAN+rVV10 single point with density of states (8 atoms, 75 k-points, 600-point k-mesh for the density of states): 47 s on 16 vCPUs (Intel Xeon)."]}}